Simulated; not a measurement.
{"material": "amorphous SiO₂/largely crystalline HfO₂ with an oxide layer of 50% Li and 50% Ta", "family": "dipole layers between amorphous silica and largely crystalline hafnia", "design": {"dopant": "Li", "codopant": "Ta", "share": 50}, "added_cations_1e14_per_cm2": {"Li": 3.63, "Ta": 3.63}, "method": "Learned potentials made this structure. NEP89 quenched the two films, and PET-MAD relaxed them, and then, with every mass set to 25 u, melted the middle of the stack at 5000 K, held it at 3200 K for 4.5 ps, cooled it to 1400 K in 9 ps and then to 100 K, and relaxed it. r²SCAN at 500 eV (PAW, Γ point, dipole correction) then relaxed it for up to 12 steps, towards 0.12 eV/Å. Atoms tagged 0 stayed where the potentials put them, and those tagged 2 moved as one body. The undoped stacks' and crystalline oxides' values were calculated beforehand in the DFT code, with the same PAW files. A threshold shift is the vacuum step of a blank, which is the same stack with a layer of HfO₂, less this stack's.", "check_against_measurements": "This method missed its check: for six elements, differences between mean shifts were 0.32 V off, where 0.25 was allowed and predicting no change gives 0.44. That supports a large change's direction, and not its size. The other quantities are unchecked. No measured shift was compared for Li.", "limits": "There is no silicon channel, gate metal or fixed charge, and the layer was put at the interface by hand. The potentials have no explicit long-range electrostatics. PET-MAD's energies favour large dipoles more than r²SCAN's do, so it probably exaggerates differences between layers. The slab's free faces can set its gap. The melt's height is fixed by an assumed volume for each oxide, which the added thickness mostly repeats.", "note": "This is one small glass. Its step scatters from glass to glass by 0.6 to 1.2 V, depending on the layer, so only the mean of many is a prediction. A state's shares are as the DFT code divides it among the atoms, and another division would give other shares.", "zero_of_the_shifts": "The blank only adds HfO₂ to HfO₂, which should shift nothing, yet its vacuum step lies 0.26 ± 0.05 V from that of the stack with no layer, for an unknown cause. So the zero of these shifts is unsure by about that much, and those from the blank were mostly more negative than the measured ones.", "threshold_shift_of_all_cells_V": {"mean": -0.584, "standard_error": 0.069, "cells": 128, "mean_from_the_stack_with_no_layer": -0.319}, "r2SCAN": {"vacuum_step_hafnia_less_silica_eV": 0.779, "slab_gap_eV": 3.449, "highest_filled_state_shares": {"Si": 0.0, "O": 0.95, "Hf": 0.04, "Li": 0.0, "Ta": 0.0}, "lowest_empty_state_shares": {"Si": 0.26, "O": 0.7, "Hf": 0.0, "Li": 0.03, "Ta": 0.01}, "threshold_shift_V": -1.741, "largest_force_left_eV_per_angstrom": 0.112, "dopants": {"Li": {"effective_coordination_number": 2.66, "oxygen_bond_angstrom": 1.899, "share_of_its_oxygens_on_Si": 0.36, "share_of_its_oxygens_on_Hf": 0.82}, "Ta": {"effective_coordination_number": 5.23, "oxygen_bond_angstrom": 1.95, "share_of_its_oxygens_on_Si": 0.2, "share_of_its_oxygens_on_Hf": 0.7}}, "Si_O_Si_bridges": 43, "oxygens_on_one_Si": 10, "O_O_bonds": 0}, "structure_from_the_learned_potentials": {"cell_angstrom": [10.5, 10.5, 28.0], "elements": "Si O Si O O Si Si O Si O O O O Si O Si O O O O Si O Si O O Si Si Si O O O O Si O O Si O O O Si O O O Si O Si O O O O O O O Si Si O O O O O O O Si Si Si O Si O O Si O O Hf Hf Hf Hf Hf O O O Hf Hf O Hf Hf O O O O O O Hf O O O O O O Hf Hf O Hf O O O O O O Hf O O O Hf O Hf O Hf Hf O O O O O Hf O Hf O O O O O Hf Hf O Hf Hf O O O O O O O O O Li Li O O O O O O O O Li Ta Li Ta O O O Ta Ta", "tags": "11110010100100000000010111100001010100101010001010110011000111111111001122212222211122112112121211111212111212122212112122121212122112212111212211111111111111111111", "positions_angstrom": [[7.139, 4.793, 8.903], [4.452, 3.264, 12.104], [1.866, 2.19, 15.474], [2.457, 0.667, 15.719], [0.617, 8.298, 5.548], [5.634, 7.336, 8.228], [5.4, 4.327, 11.318], [6.863, 6.361, 8.678], [9.006, 9.445, 10.632], [8.092, 10.269, 7.624], [0.619, 5.64, 5.683], [4.759, 7.725, 9.527], [3.835, 1.949, 5.057], [0.667, 4.243, 6.514], [4.625, 6.351, 7.402], [8.202, 0.136, 6.03], [4.425, 3.103, 7.299], [7.179, 9.641, 5.218], [0.771, 4.534, 8.112], [8.822, 2.155, 8.258], [4.677, 1.736, 8.137], [5.968, 4.029, 9.773], [8.435, 2.931, 6.891], [3.11, 7.914, 11.477], [8.613, 6.223, 12.166], [2.938, 8.11, 13.091], [2.728, 1.068, 10.34], [1.352, 7.004, 6.144], [7.817, 1.752, 5.907], [5.42, 7.312, 5.056], [9.778, 3.491, 6.191], [10.488, 9.503, 10.034], [3.579, 0.453, 5.7], [0.53, 4.682, 14.615], [2.006, 3.444, 6.081], [3.745, 6.842, 10.472], [9.753, 10.49, 5.549], [1.272, 7.04, 7.777], [6.374, 6.336, 13.91], [5.799, 8.831, 5.622], [2.604, 10.032, 9.734], [2.869, 7.014, 5.595], [2.744, 2.867, 14.23], [7.788, 0.97, 8.672], [6.238, 1.427, 8.461], [0.658, 9.84, 6.045], [8.465, 5.012, 9.832], [2.009, 0.063, 5.491], [0.08, 6.302, 10.115], [0.725, 9.852, 7.654], [8.118, 0.245, 10.095], [9.2, 9.772, 12.206], [3.978, 0.544, 7.278], [3.627, 3.347, 5.903], [9.017, 6.376, 10.6], [1.165, 1.385, 9.746], [5.976, 8.555, 7.215], [4.214, 4.76, 5.304], [7.401, 4.099, 7.414], [8.276, 4.629, 14.263], [8.492, 7.932, 10.303], [3.902, 1.852, 9.565], [7.517, 5.466, 13.139], [1.166, 5.932, 8.956], [3.702, 2.196, 13.093], [2.457, 6.64, 13.585], [1.079, 10.262, 9.174], [9.167, 3.257, 16.277], [4.566, 9.791, 5.14], [4.319, 6.324, 5.8], [1.024, 9.41, 17.39], [2.612, 5.956, 9.685], [6.931, 4.332, 21.412], [9.518, 2.579, 22.511], [4.268, 9.582, 22.503], [0.557, 2.59, 18.794], [9.52, 9.579, 22.508], [8.371, 0.833, 22.936], [5.522, 6.08, 20.928], [2.8, 6.081, 21.123], [1.684, 4.332, 21.415], [5.684, 6.027, 18.714], [1.606, 4.36, 19.264], [5.703, 2.628, 18.777], [9.517, 6.078, 22.51], [5.562, 4.335, 22.887], [5.998, 8.079, 16.577], [6.487, 5.271, 16.996], [0.312, 7.834, 22.877], [4.435, 4.281, 18.876], [1.36, 0.843, 19.341], [1.684, 7.833, 21.407], [1.624, 7.734, 19.318], [8.37, 4.332, 22.939], [3.874, 6.638, 18.122], [0.311, 4.328, 22.884], [1.771, 2.978, 16.94], [6.418, 0.776, 19.231], [2.84, 8.377, 17.822], [1.089, 9.384, 15.307], [4.482, 2.258, 17.173], [6.933, 7.827, 21.408], [1.333, 6.039, 17.234], [2.797, 2.584, 21.127], [8.355, 9.861, 17.768], [0.263, 7.528, 15.171], [4.64, 1.235, 13.99], [0.273, 2.574, 20.929], [2.903, 4.718, 17.685], [8.052, 6.078, 21.117], [6.598, 7.772, 19.235], [5.519, 2.59, 20.927], [6.935, 0.832, 21.409], [2.797, 9.583, 21.115], [0.005, 6.248, 18.809], [5.56, 0.834, 22.876], [8.377, 1.186, 16.568], [10.221, 9.778, 18.827], [8.371, 7.825, 22.936], [4.275, 9.843, 17.657], [8.047, 2.584, 21.122], [3.121, 7.836, 22.934], [9.582, 4.194, 18.864], [4.268, 2.584, 22.513], [9.724, 1.31, 18.082], [1.682, 0.832, 21.409], [3.282, 5.2, 15.777], [3.121, 0.83, 22.934], [7.174, 2.591, 17.423], [0.27, 9.583, 20.923], [5.562, 7.832, 22.88], [6.416, 9.456, 18.122], [4.539, 0.71, 16.077], [3.12, 4.335, 22.944], [4.27, 6.083, 22.513], [6.169, 8.179, 14.654], [5.52, 9.578, 20.92], [4.383, 8.569, 13.691], [9.884, 3.058, 12.395], [6.946, 4.349, 19.271], [0.277, 6.077, 20.93], [0.428, 1.944, 14.845], [0.311, 0.827, 22.883], [8.044, 9.579, 21.126], [8.167, 8.384, 14.637], [4.909, 10.214, 12.928], [10.277, 2.59, 10.668], [1.854, 9.248, 13.449], [9.711, 10.206, 15.375], [2.639, 8.061, 15.896], [6.611, 9.903, 13.467], [9.073, 6.051, 17.227], [6.736, 4.416, 12.191], [6.496, 0.221, 16.234], [9.558, 7.923, 19.056], [9.076, 7.554, 16.084], [1.588, 6.131, 15.199], [5.258, 5.296, 15.486], [8.414, 10.127, 13.87], [8.334, 1.544, 14.405], [2.918, 1.26, 11.934], [4.639, 5.744, 11.258], [8.214, 4.397, 17.488], [9.684, 3.29, 14.17]]}, "structure_after_r2SCAN": {"cell_angstrom": [10.5, 10.5, 28.0], "elements": "Si O Si O O Si Si O Si O O O O Si O Si O O O O Si O Si O O Si Si Si O O O O Si O O Si O O O Si O O O Si O Si O O O O O O O Si Si O O O O O O O Si Si Si O Si O O Si O O Hf Hf Hf Hf Hf O O O Hf Hf O Hf Hf O O O O O O Hf O O O O O O Hf Hf O Hf O O O O O O Hf O O O Hf O Hf O Hf Hf O O O O O Hf O Hf O O O O O Hf Hf O Hf Hf O O O O O O O O O Li Li O O O O O O O O Li Ta Li Ta O O O Ta Ta", "tags": "11110010100100000000010111100001010100101010001010110011000111111111001122212222211122112112121211111212111212122212112122121212122112212111212211111111111111111111", "positions_angstrom": [[7.172, 4.801, 8.892], [4.571, 3.15, 12.001], [2.035, 1.958, 15.283], [2.643, 0.449, 15.522], [0.617, 8.298, 5.548], [5.634, 7.336, 8.228], [5.489, 4.256, 11.268], [6.863, 6.361, 8.678], [9.051, 9.388, 10.595], [8.092, 10.269, 7.624], [0.619, 5.64, 5.683], [4.78, 7.714, 9.521], [3.835, 1.949, 5.057], [0.667, 4.243, 6.514], [4.625, 6.351, 7.402], [8.202, 0.136, 6.03], [4.425, 3.103, 7.299], [7.179, 9.641, 5.218], [0.771, 4.534, 8.112], [8.822, 2.155, 8.258], [4.677, 1.736, 8.137], [6.019, 3.985, 9.709], [8.435, 2.931, 6.891], [3.084, 7.826, 11.339], [8.741, 6.096, 12.16], [3.021, 7.97, 12.965], [2.756, 1.002, 10.308], [1.352, 7.004, 6.144], [7.817, 1.752, 5.907], [5.42, 7.312, 5.056], [9.778, 3.491, 6.191], [10.515, 9.392, 9.955], [3.579, 0.453, 5.7], [0.677, 4.477, 14.42], [2.006, 3.444, 6.081], [3.791, 6.748, 10.418], [9.753, 10.49, 5.549], [1.272, 7.04, 7.777], [6.498, 6.145, 13.823], [5.799, 8.831, 5.622], [2.648, 9.98, 9.671], [2.869, 7.014, 5.595], [2.931, 2.718, 14.122], [7.788, 0.97, 8.672], [6.238, 1.427, 8.461], [0.658, 9.84, 6.045], [8.524, 5.016, 9.767], [2.009, 0.063, 5.491], [0.154, 6.279, 10.121], [0.725, 9.852, 7.654], [8.15, 0.19, 10.061], [9.353, 9.726, 12.135], [3.978, 0.544, 7.278], [3.627, 3.347, 5.903], [9.092, 6.33, 10.602], [1.185, 1.314, 9.734], [5.976, 8.555, 7.215], [4.214, 4.76, 5.304], [7.401, 4.099, 7.414], [8.394, 4.406, 14.208], [8.519, 7.87, 10.316], [3.884, 1.849, 9.534], [7.658, 5.277, 13.095], [1.208, 5.914, 8.948], [3.87, 2.055, 12.995], [2.574, 6.466, 13.38], [1.109, 10.204, 9.17], [9.484, 2.975, 16.163], [4.566, 9.791, 5.14], [4.319, 6.324, 5.8], [1.238, 9.183, 17.211], [2.687, 5.859, 9.59], [7.229, 4.092, 21.164], [9.816, 2.339, 22.262], [4.566, 9.341, 22.255], [0.766, 2.35, 18.569], [9.819, 9.338, 22.26], [8.67, 0.592, 22.688], [5.82, 5.84, 20.679], [3.098, 5.841, 20.875], [1.982, 4.092, 21.166], [5.906, 5.796, 18.493], [1.847, 4.114, 19.022], [5.927, 2.414, 18.544], [9.816, 5.837, 22.262], [5.86, 4.094, 22.638], [6.096, 7.883, 16.375], [6.723, 5.078, 16.786], [0.61, 7.594, 22.628], [4.669, 4.057, 18.653], [1.62, 0.628, 19.08], [1.983, 7.592, 21.158], [1.887, 7.467, 19.077], [8.668, 4.092, 22.69], [4.103, 6.391, 17.867], [0.609, 4.087, 22.636], [1.939, 2.749, 16.725], [6.684, 0.568, 18.961], [3.066, 8.129, 17.586], [1.195, 9.178, 15.163], [4.664, 2.035, 16.968], [7.232, 7.586, 21.16], [1.551, 5.803, 17.012], [3.096, 2.344, 20.878], [8.546, 9.573, 17.57], [0.412, 7.321, 14.992], [4.825, 1.062, 13.817], [0.571, 2.334, 20.68], [3.133, 4.479, 17.459], [8.35, 5.838, 20.868], [6.855, 7.523, 18.99], [5.817, 2.35, 20.679], [7.233, 0.592, 21.16], [3.095, 9.342, 20.867], [0.241, 6.01, 18.596], [5.859, 0.593, 22.627], [8.552, 0.944, 16.475], [10.43, 9.536, 18.651], [8.67, 7.584, 22.688], [4.461, 9.634, 17.479], [8.345, 2.343, 20.874], [3.419, 7.595, 22.685], [9.799, 3.988, 18.675], [4.566, 2.343, 22.265], [9.824, 1.067, 18.058], [1.98, 0.591, 21.161], [3.46, 4.992, 15.539], [3.419, 0.59, 22.686], [7.34, 2.426, 17.131], [0.568, 9.343, 20.674], [5.86, 7.592, 22.631], [6.613, 9.218, 17.952], [4.711, 0.473, 15.918], [3.419, 4.095, 22.695], [4.568, 5.842, 22.264], [6.284, 8.012, 14.474], [5.818, 9.337, 20.672], [4.5, 8.405, 13.481], [9.934, 2.925, 12.246], [7.194, 4.114, 19.027], [0.575, 5.837, 20.681], [0.633, 1.71, 14.568], [0.61, 0.586, 22.634], [8.342, 9.339, 20.878], [8.27, 8.233, 14.487], [5.032, 10.048, 12.743], [10.342, 2.552, 10.547], [1.948, 9.11, 13.306], [9.845, 10.03, 15.248], [2.808, 7.848, 15.667], [6.73, 9.723, 13.229], [9.307, 5.822, 17.005], [6.862, 4.304, 12.077], [6.694, -0.012, 16.009], [9.801, 7.677, 18.864], [9.21, 7.32, 15.874], [1.753, 5.919, 15.009], [5.446, 5.156, 15.329], [8.487, 10.003, 13.769], [8.471, 1.396, 14.294], [3.007, 1.151, 11.876], [4.714, 5.67, 11.196], [8.452, 4.177, 17.283], [9.836, 3.074, 14.042]]}, "run_times": ["melt and quench of 2 cells with the learned potential PET-MAD, 64 runs (164 atoms): 1,994 to 6,087 s each on 4 vCPUs (AMD EPYC, Intel Xeon).", "r²SCAN relaxation, 128 runs (164 atoms): 133 to 857 s each on 16 vCPUs (AMD EPYC, Intel Xeon).", "HSE06 single point, 4 runs (164 atoms): 592 to 781 s each on 16 vCPUs (AMD EPYC, Intel Xeon)."]}